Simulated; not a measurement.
{"property": "adsorption energy", "adsorbate": "O", "adsorbate_name": "oxygen atom", "adsorbate_formula": "O", "surface": "Ru(0001), with a quarter layer of O in hcp hollows (2×2)", "series": ["Adsorption of single atoms on Ru(0001), with a quarter layer of O in hcp hollows (2×2), changing the element", "Adsorption of O on metals with adsorbed O, changing the metal, with its usual cover of O", "Adsorption of O on the metals, nitrides and oxides that meet in selective deposition, changing the surface", "Adsorption of O on Ru(0001), changing how the surface is ended"], "definition": "The energy of the slab with one adsorbate, less those of the relaxed clean slab and the free adsorbate, so that a negative one means binding. It has no zero-point, thermal or spin–orbit term.", "method": "Plane-wave PAW DFT, with a dipole correction and Gaussian smearing of 0.2 eV, extrapolated to none. r²SCAN+rVV10 relaxed the slabs at a cutoff of 570 eV with a shifted 2×2 mesh, and their energies are single points with a shifted 3×3 mesh. rev-vdW-DF2, vdW-DF2 and RPBE each relaxed the lowest structure and its references again, with no search of its own (so a looser form may be lower in it) and with the slab scaled to its own lattice, at 510 eV (570 for vdW-DF2). The free adsorbate is in a box, at Γ with 0.01 eV of smearing. The DFT code's cutoffs are the middle of a smooth edge, and its single points have its search for lower electronic states. The slab's runs have no spin, and that with the adsorbate was tested for a magnetic state.", "slab": "The slab was cut from the bulk crystal, with 4 atomic layers. The lowest 2 are held at the bulk's places. Its cell has 64 Ru and 4 O, and one adsorbate on one side, which is 0.99 per nm².", "search": "The learned potential PET-MAD with D3 and another learned potential proposed poses from 128 starts and 8 further moves. DFT took a few steps in 9 trials, and went on to relax 3. The search didn't look for reactions with the surface or for sites beneath it, which may lie lower. Starts were put in contact, so a barrier may lie between the gas and a structure here.", "known_errors": "This sort of face wasn't checked against measurements. On others r²SCAN+rVV10 mostly bound small adsorbates too strongly, with mean errors of 23% for atoms, radicals and CO on bare metals, 31% for other molecules there and 41% on bare conducting compounds. Against the RPA on its own structures, on Cu, Ru, Mo and TiN, r²SCAN+rVV10 bound molecules more strongly by 0.42 eV on average (44%, in 38 cases), and atoms and radicals by 0.45 eV (12%, in 17). rev-vdW-DF2 did so by 21% and 13%. In 70 random cases, two searches that were at least as thorough as this one differed by over 0.05 eV in five (by up to 1.2 eV, or about 50%), and in a sixth only one of them found a minimum with the molecule whole. So a lower structure is missed in a few per cent or more. In 25 cases, 1.3 to 2 times the area moved the energy by 0.02 eV on average (1%), and 0.19 at most. On ten metallic faces two more held layers moved CO's and O's energies by 0.06 eV on average (2%), and by 0.13 at most.", "adsorption_energy_eV": {"r²SCAN+rVV10": -5.4, "rev-vdW-DF2": -5.61, "vdW-DF2": -4.99, "RPBE": -4.93}, "the_same_from_half_of_O2_eV": {"r²SCAN+rVV10": -2.57, "rev-vdW-DF2": -2.52, "vdW-DF2": -2.29, "RPBE": -2.03}, "in_r²SCAN+rVV10": {"geometry": {"about": "A bond here is a distance within 0.4 Å of the sum of two covalent radii, or 0.3 Å with H.", "binding": "It is bonded to 3 Ru of the surface, in a hollow with an atom of the next layer beneath it. Within the slab 2 Ru–O bonds opened and 2 Ru–O bonds formed.", "bonds_to_the_surface": {"adsorbate O to surface Ru (which had 1 O among its neighbours)": {"ang": [1.97, 1.99, 2.03], "bond_index_ICOBI": [0.5, 0.48, 0.42]}}, "height_of_its_lowest_O_over_the_outermost_O_ang": -0.02, "largest_move_in_the_slab_but_for_H_ang": {"O": 2.7}, "shortest_distance_to_its_periodic_images_ang": 10.79}, "parts_of_the_energy_eV": {"straining_the_slab": 0.57, "joining_the_two_in_those_shapes": -5.97}, "rVV10's_term_within_the_whole_eV": -0.13, "bader_charges_e": {"net_on_the_adsorbate's_atoms": -0.9, "at_its_closest_bonds_before_and_after": {"surface Ru (which had 1 O among its neighbours)": [0.24, 0.26]}}, "work_function_clean_and_covered_eV": [5.29, 5.48], "d_band_centre_of_the_clean_site_from_the_fermi_level_eV": {"Ru": -1.81}, "moments_muB": {"free_adsorbate": 2.0, "clean_slab": 0.0, "slab_with_the_adsorbate": 0.0, "of_which_on_the_adsorbate_by_hirshfeld": 0.0}, "vibrations": {"about": "Harmonic and unscaled. The slab is fixed but for atoms bonded to the adsorbate (unless 6.5 or more times as heavy as their partner), so some modes are partly the slab's. The zero-point change is with all of it fixed. The adsorbed list has only modes with over 12% of their kinetic energy on the adsorbate. Modes against the surface are rough, and those under 100 cm⁻¹ aren't listed.", "adsorbed_per_cm": [542], "change_of_zero_point_energy_on_adsorption_eV": 0.08}, "other_relaxed_structures": [{"binding": "It is bonded to 3 Ru of the surface, in a hollow with an atom of the next layer beneath it.", "closest_bonds": ["adsorbate O to surface Ru, 1.96 Å", "adsorbate O to surface Ru (which had 1 O among its neighbours), 2.01 Å"], "energy_from_the_same_zero_eV": -5.38}, {"binding": "It is bonded to 3 Ru of the surface, in a hollow with no atom of the next layer beneath it.", "closest_bonds": ["adsorbate O to surface Ru (which had 1 O among its neighbours), 2.03 Å", "adsorbate O to surface Ru (which had 1 O among its neighbours), 2.03 Å"], "energy_from_the_same_zero_eV": -5.17}], "structure": {"about": "In Å, from the slab's nearest atom, with z along the outward normal.", "cell_ang": [[10.788, 0.0, 0.0], [-5.394, 9.343, 0.0], [0.0, 0.0, 24.0]], "adsorbate": ["O -0.07 -1.59 1.16"], "nearest_atoms_of_the_slab": ["Ru 0.00 0.00 0.00", "Ru -1.44 -2.45 0.00", "Ru 1.41 -2.43 0.05", "O 1.27 -4.04 1.26", "Ru -2.70 -0.09 -0.09", "Ru 0.02 -1.65 -2.13", "Ru 2.68 -0.11 -0.09", "Ru -0.01 -4.77 -0.02", "Ru -1.26 2.19 0.00", "Ru -3.97 -2.49 0.01"]}}, "as_the_other_functionals_relaxed_it": {"rev-vdW-DF2": {"lattice_longer_by_percent": 0.5, "bond_from_its_O_to_Ru_ang": 1.98}, "vdW-DF2": {"lattice_longer_by_percent": 3.6, "bond_from_its_O_to_Ru_ang": 2.02}, "RPBE": {"lattice_longer_by_percent": 1.4, "bond_from_its_O_to_Ru_ang": 1.99}}, "orbital_levels_from_the_vacuum_eV": {"about": "An empty level within 1.2 eV of the vacuum is left out.", "r²SCAN+rVV10": {"free_adsorbate": {"highest_filled": -7.89, "lowest_empty": -5.43}}}, "runs_below": "They are those on the slab with its adsorbate, and any that ran out of memory. The references' had like inputs, and are left out with their warnings. The first steps were stopped after six on purpose, which the DFT code can call a failure.", "run_times": ["relaxations with a learned potential, and not DFT (69 atoms): 5 s on one shared H100.", "search for poses with the learned potential PET-MAD-S 1.6.0 and D3 (69 atoms): 276 s on 16 vCPUs (AMD EPYC).", "r²SCAN+rVV10 first steps from several poses in the DFT code, 3 runs (69 atoms): 142 to 1,112 s each on 8 vCPUs (AMD EPYC).", "r²SCAN+rVV10 relaxation (69 atoms): 109 s on 8 vCPUs (AMD EPYC).", "r²SCAN+rVV10 forces at displaced structures, for vibrations, in the DFT code, 2 runs (69 atoms): 1,554 to 1,893 s each on 8 vCPUs (AMD EPYC).", "r²SCAN+rVV10 single point, 2 runs (69 atoms): 2,049 to 2,275 s each on 16 vCPUs (AMD EPYC).", "r²SCAN+rVV10 single point, 2 runs (69 atoms): 348 to 470 s each on 8 vCPUs (AMD EPYC).", "rev-vdW-DF2 relaxation (69 atoms): 90 s on 8 vCPUs (AMD EPYC).", "rev-vdW-DF2 single point (69 atoms): 103 s on 8 vCPUs (AMD EPYC).", "vdW-DF2 relaxation (69 atoms): 129 s on 8 vCPUs (AMD EPYC).", "vdW-DF2 single point (69 atoms): 99 s on 8 vCPUs (AMD EPYC).", "RPBE relaxation (69 atoms): 93 s on 8 vCPUs (AMD EPYC).", "RPBE single point (69 atoms): 99 s on 8 vCPUs (AMD EPYC)."]}